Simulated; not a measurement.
{"step": "Ni(Me-amd)2* → Ni(Me-amd)* + Me-amd*", "covered_by": "H*, 4 in the cell, or 2.6 a nm²", "abbreviations": {"Me-amd": "N,N'-dimethylacetamidinate, C4H9N2"}, "face": "NiSi(111)", "about": "Part of a network of reactions for the thermal atomic layer deposition of NiSi on itself. The slab was cut from the crystal at rev-vdW-DF2's lattice (a = 5.156, b = 3.364, c = 5.600 Å), and is 8.2 Å thick, with its lowest 57% of atoms held and Ni and Si outermost. In rev-vdW-DF2 it had the lowest surface energy, by only 1 to 3%, of 39 endings of 9 low-index faces that aren't polar, each in its smallest cell, at chemical potentials midway between those of the film's equilibria with its two neighbouring solids. In rev-vdW-DF2's tests of this slab with Cl, CO and an adatom, a finer k-mesh than the energies' moved an energy of adsorption by up to 0.01 eV (0.8%), a wider cell (where the site was the same) by 0.009 eV (0.7%), and more held layers by 0.03 eV (2.3%), where the percentages are of those energies' mean size.", "method": "Plane-wave PAW DFT in our DFT code. rev-vdW-DF2 made the structures and vibrations, from starts that learned potentials proposed, and r²SCAN+rVV10, optB88-vdW and RPBE are single points on those structures. optB88-vdW is close kin to rev-vdW-DF2, so their agreement shows little. RPBE has no dispersion, so it binds large fragments too weakly, to the slab and to each other. A star marks what is adsorbed. Energies are electronic, with no zero-point energy unless they say so. PET-MAD ran with D3 dispersion. The slab is Ni56Si64, with its lowest 68 atoms held, in a cell of 1.54 nm² by 27.5 Å, with a dipole correction. Its k-mesh is 2×2 shifted for structures and 3×3 shifted for energies, which are extrapolated from a Gaussian smearing of 0.2 eV. Each energy had a search for lower electronic states. rev-vdW-DF2's also tested for a magnet, and the other methods have spin only where it found one. In a bond or a structure the slab's atoms are marked (s) and the layer's (l), and z is from the slab's highest atom under the layer alone. Atoms count as bonded within 1.22 times the sum of their covalent radii plus 0.1 Å, and hollows of different stacking aren't told apart. Wavenumbers are with the slab held still, so by the reduced mass the stretch of a bond to one of its atoms is too low, by up to about half where that atom is much the lighter. The layer is held still too, so the stretch of a heavy atom's bond to one of its light atoms can be several times too low. The layer's copies are spectators, and whatever the equation names is added to them. Every structure has that same count, which stay whole on the slab but are arranged anew, and its energy is taken against the layer alone, as its own search arranged it, which needn't be the lowest way. What is added can squeeze the spectators into the rest of a small cell, which can cost more than on a wide face at this coverage. Only a metal atom that is added, bare or in a complex, may bond to spectators, and not if one of its ligands is their like. Any other bond to one counts as another species, and so as another step. Whether such a layer would form, or last at a process's temperature, isn't tested here. Each reactant and product is at its lowest found, in a cell of its own with the whole layer. But Ni(Me-amd)2* was sought by landing the free molecule, so a lower form may lie behind a barrier. A path may pass through such a form, and the values still count from the given one.", "the_layer_alone_in_rev-vdW-DF2": {"copies_by_their_bonds": {"H to 1 Si": 4}}, "search": "The learned potential PET-MAD began 32 scans, tried tops in 64 further arrangements of the spectators, and refined the lowest. DFT tried 3 of its lowest paths, and a lower one may exist. Moves between sites, of the spectators too, are taken to be faster than the step.", "known_errors": ["Against 15 barriers of small molecules on Ru, Rh, Ir and NiAl, derived from measurements (three are those of functionals that match molecular beams, one of them RPBE), the mean absolute error was 0.41 eV (46% of the mean size) in rev-vdW-DF2, 0.50 (55%) in r²SCAN+rVV10, 0.35 (39%) in optB88-vdW and 0.16 (18%) in RPBE. On average rev-vdW-DF2 put the 7 from the gas 0.56 eV (77%) too low, the 5 splittings on the surface 0.29 eV (31%) too low and the 3 recombinations 0.28 eV (22%) too high. In rev-vdW-DF2, 29 differences between them of over 0.2 eV (0.87 on average) were 58% off, and 86% had the right sign. So rev-vdW-DF2 missed our pass mark (0.2 eV and 25%, with differences under 50% off and 85% right in sign). RPBE met it. Trends between faces are barely tested. No measured case had a halogen, a precursor or a large ligand, or was on Mo or a silicide.", "In all 26 whole reactions that were checked against tabulated enthalpies (of metal halides, carbonyls and RuO₄), all four methods put the way from the gaseous precursor to the film too far uphill, by a mean 1.6 to 1.9 eV a molecule (47% to 57% of the mean size). Their spread doesn't show this error, and how it's shared among the steps is unknown.", "That check is of clean faces. Among spectators only two values were checked, water's binding among O on Ru and CO's barrier to burning among O on Rh (with 0.44 of a layer, against the measured 0.5), and the mean absolute error was 0.18 eV (20% of the mean size) in rev-vdW-DF2, 0.33 (37%) in r²SCAN+rVV10, 0.18 (21%) in optB88-vdW and 0.27 (30%) in RPBE. These are too few for a pass.", "A lower arrangement may exist. A fragment that is no step's reactant has seldom had such a start.", "Of 161 random states and tops on covered faces, a search twice as long from another seed found one lower by over 0.1 eV for 29 (18%), by 1.12 eV at most, and only a higher one for 25. It found one for 1 of the 2 that had none.", "In 14 random cases with no spin in the narrower cells, VASP's r²SCAN+rVV10 gave the saddles' heights over their two ends within 0.008 eV of this program's on average (1.0% of their mean size), and 0.04 eV at worst."], "outcome": "The top is a saddle that was converged on DFT's forces, with a negative curvature along its mode. DFT relaxations from its two sides gave the structures before and after it. Those could stop at 0.05 eV/Å, so either may be a shelf and no true minimum.", "top_above_the_reactants_eV": {"covered": {"rev-vdW-DF2": 0.32, "r²SCAN+rVV10": 0.38, "optB88-vdW": 0.32, "RPBE": 0.32, "range": "0.06 eV, 18% of their mean size (0.06 eV without RPBE)"}, "clean": {"rev-vdW-DF2": 0.2, "r²SCAN+rVV10": 0.25, "optB88-vdW": 0.21, "RPBE": 0.15}}, "top_above_the_free_molecule_eV": {"covered": {"rev-vdW-DF2": -4.19, "r²SCAN+rVV10": -4.57, "optB88-vdW": -4.28, "RPBE": -1.59, "range": "2.98 eV, 81% of their mean size (0.38 eV without RPBE)", "signs": "agree"}, "clean": {"rev-vdW-DF2": -4.67, "r²SCAN+rVV10": -5.09, "optB88-vdW": -4.75, "RPBE": -2.2}}, "rise_of_the_top_from_the_clean_face_eV": {"rev-vdW-DF2": 0.48, "r²SCAN+rVV10": 0.52, "optB88-vdW": 0.47, "RPBE": 0.62, "range": "0.15 eV, 29% of their mean size (0.05 eV without RPBE)", "signs": "agree"}, "entrance": "PET-MAD pressed the molecule through the layer onto the slab and lifted it off in several ways, and DFT relaxed only the highest point of the lowest one or two, with the height of its centre held and springs that keep its bonds from stretching far, which can raise it. A point whose layer then moved by over 0.8 Å is passed over, so the easiest way in may be lower. It lay 3.2 Å from the slab, and at -0.71 eV against the free molecule in rev-vdW-DF2. So no clear barrier over the gas was seen, but the potential may hide one further in.", "rates": {"about": "By transition-state theory, at kT/h over the highest in free energy of the top and the two sides, with no tunnelling, diffusion or count of equivalent paths. Where two fragments meet, a constant is per site, and is to be multiplied by both coverages. The adsorbate's atoms vibrate harmonically on a rigid slab, with imaginary modes and those under 50 cm⁻¹ raised to that, which understates the entropy of what is loosely bound. They leave out the layer's own vibrations and the entropy of its arrangements. The products apart have no energy here, so no rise to them is counted.", "°C": [200, 300, 400], "forward": {"rev-vdW-DF2_zero_point_change_to_the_top_eV": -0.02, "rev-vdW-DF2_prefactor_over_the_top_at_300_°C_per_s": "4.6e+12", "log10_rate_constant_per_s": {"rev-vdW-DF2": [9.5, 10.1, 10.5], "r²SCAN+rVV10": [8.8, 9.5, 10.0], "optB88-vdW": [9.4, 10.0, 10.4], "RPBE": [9.5, 10.1, 10.5], "range": [0.7, 0.6, 0.5], "range_without_RPBE": [0.7, 0.6, 0.5]}}, "from_the_gas": {"about": "Of an ideal gas that is trapped at every collision, and then either leaves or takes this step, on 15 sites a nm². It assumes a free way to where the path begins, which may be a ready hole in the layer, so the real chance may be orders of magnitude lower.", "collisions_per_site_and_s_at_10_Pa": [5300.0, 4800.0, 4500.0], "log10_chance_per_collision_if_the_way_in_is_free": {"rev-vdW-DF2": [0.0, 0.0, 0.0], "r²SCAN+rVV10": [0.0, 0.0, 0.0], "optB88-vdW": [0.0, 0.0, 0.0], "RPBE": [0.0, 0.0, 0.0], "range": [0.0, 0.0, 0.0], "range_without_RPBE": [0.0, 0.0, 0.0]}}}, "in_rev-vdW-DF2": {"apart": {"Ni(Me-amd)2*": "Ni to 1 Ni and 3 Si; N to 1 Si (×2)"}, "along_the_path": {"before": {"eV_against_the_top_on_the_structures_mesh": -0.32, "parting_Ni1–N6_Å": 1.96, "bonded": "Ni to 1 Ni and 3 Si; N to 1 Si (×2)"}, "top": {"eV_against_the_top_on_the_structures_mesh": 0.0, "parting_Ni1–N6_Å": 2.2, "bonded": "Ni to 1 Ni and 3 Si; N to 1 Si (×3)"}, "after": {"eV_against_the_top_on_the_structures_mesh": -1.08, "parting_Ni1–N6_Å": 3.76, "bonded": "Ni to 2 Ni and 3 Si; N to 1 Si (×3)"}}, "at_the_top": {"bonds_to_the_slab_Å": {"Ni1–Si(s)": [2.2, 2.21, 2.67], "Ni1–Ni(s)": [2.47], "N6–Si(s)": [2.03], "N12–Si(s)": [1.88], "N27–Si(s)": [1.84]}, "own_bonds_Å": {"Ni1–N6": 2.2, "C2–N6": 1.47, "N6–C7": 1.35, "C7–C8": 1.5, "C7–N12": 1.34, "N12–C13": 1.47, "Ni1–N21": 1.93, "C17–N21": 1.46, "N21–C22": 1.31, "C22–C23": 1.51, "C22–N27": 1.37, "N27–C28": 1.47}, "bader_charge_e": -1.54, "bader_charges_e": {"Ni1": -0.04, "C2": 0.31, "N6": -1.26, "C7": 1.0, "C8": 0.02, "N12": -1.37, "C13": 0.31, "C17": 0.33, "N21": -1.13, "C22": 1.01, "C23": 0.01, "N27": -1.4, "C28": 0.32}, "work_function_eV": {"the_layer_alone": 4.91, "with_it": 3.25}, "wavenumbers_cm-1": "29 63 71 75 97 105 113 122 127 139 142 152 167 184 198 216 226 239 243 268 271 289 297 310 330 375 376 392 452 520 522 545 553 605 647 809 818 948 968 999 1001 1022 1026 1071 1081 1088 1089 1105 1109 1133 1138 1140 1147 1329 1342 1352 1362 1363 1383 1401 1407 1407 1414 1424 1425 1428 1434 1437 1439 1440 1447 1452 1461 1482 1548 2887 2896 2900 2911 2942 2942 2948 2952 2969 2977 2990 2994 3002 3006 3016 3027 3063 3072", "to_the_nearest_spectators_Å": ["C7–H(l) 2.61", "H25–H(l) 2.70", "H19–H(l) 2.79"], "structure_Å": "Ni1 0.00 0.00 0.84; C2 2.01 -1.44 2.58; H3 1.42 -1.33 3.50; H4 3.04 -1.75 2.81; H5 1.56 -2.24 1.96; N6 1.97 -0.19 1.79; C7 2.45 0.92 2.38; C8 2.98 0.85 3.79; H9 3.51 -0.10 3.95; H10 2.15 0.89 4.52; H11 3.66 1.67 4.00; N12 2.44 2.10 1.73; C13 2.77 3.31 2.49; H14 2.27 3.31 3.47; H15 2.39 4.18 1.92; H16 3.85 3.44 2.62; C17 -1.83 0.89 2.98; H18 -2.85 1.10 2.61; H19 -1.22 1.78 2.77; H20 -1.87 0.75 4.07; N21 -1.24 -0.26 2.30; C22 -1.65 -1.47 2.59; C23 -2.65 -1.72 3.69; H24 -2.20 -1.57 4.69; H25 -3.07 -2.73 3.64; H26 -3.48 -1.00 3.60; N27 -1.17 -2.53 1.87; C28 -1.13 -3.84 2.54; H29 -0.91 -3.72 3.61; H30 -0.33 -4.45 2.10; H31 -2.07 -4.41 2.43; Ni(s) -0.14 -0.78 -1.50; Si(s) -0.95 1.38 -0.59; Si(s) 1.88 -0.39 -0.23; Si(s) -0.78 -2.44 0.08; Si(s) 2.17 2.32 -0.11; H(l) 4.88 0.65 1.48; H(l) -4.26 -2.88 1.23; H(l) -2.26 4.01 1.45"}}, "doubts": ["Some of these results are doubtful; see the notes after them."], "notes_on_the_results": {"doubts": ["On a rigid slab the saddle has no imaginary mode, so its lowest one is left out of the rates."]}, "run_times": ["a search for a fragment's layers with the learned potential PET-MAD (157 atoms): 5,716 s on 16 vCPUs (Intel Xeon).", "anneals by molecular dynamics, and relaxations with a learned potential, and not DFT (124 atoms): 100 s on one shared H100.", "relaxations with a learned potential, and not DFT (124 atoms): 1 s on one shared H100.", "rev-vdW-DF2 relaxation of a slab in our DFT code, 4 runs (124 atoms): 77 to 171 s each on 16 vCPUs (AMD EPYC, Intel Xeon).", "rev-vdW-DF2 single point on a slab in our DFT code, with a search for lower electronic states, 4 runs (124 to 155 atoms): 57 to 1,360 s each on 16 vCPUs (AMD EPYC, Intel Xeon).", "a search for a fragment's poses with the learned potential PET-MAD (151 atoms): 2,340 s on 16 vCPUs (Intel Xeon).", "a search for a step's saddles with the learned potential PET-MAD, 2 runs (151 to 155 atoms): 2,263 to 2,743 s each on 16 vCPUs (AMD EPYC, Intel Xeon).", "a search for a fragment's poses among spectators with the learned potential PET-MAD (155 atoms): 2,159 s on 16 vCPUs (Intel Xeon).", "rev-vdW-DF2 search for a saddle and its ends in our DFT code, with the learned potential PET-MAD choosing the steps (155 atoms): 1,501 s on 16 vCPUs (AMD EPYC).", "r²SCAN+rVV10 single point on a slab in our DFT code, with a search for lower electronic states, 2 runs (124 to 155 atoms): 281 to 301 s each on 16 vCPUs (AMD EPYC, Intel Xeon).", "optB88-vdW single point on a slab in our DFT code, with a search for lower electronic states, 2 runs (124 to 155 atoms): 85 to 109 s each on 16 vCPUs (AMD EPYC).", "RPBE single point on a slab in our DFT code, with a search for lower electronic states, 2 runs (124 to 155 atoms): 78 to 105 s each on 16 vCPUs (AMD EPYC, Intel Xeon).", "rev-vdW-DF2 force constants of an adsorbate by finite differences in our DFT code, 6 runs (155 atoms): 783 to 4,761 s each on 16 vCPUs (AMD EPYC, Intel Xeon)."]}